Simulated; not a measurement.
{"formula": "GdIrIn", "space_group": "P-62m", "property": "altermagnetism and spin splitting", "method": {"name": "r²SCAN", "program": "dft", "known_error": "Its classing of a given order agreed with a second analysis for all 137 antiferromagnets in our tests, so it is as sure as the calculated order and structure."}, "notes": ["These values belong to the calculated collinear order, which may well not be the real one, and another order would have others.", "The values leave out spin–orbit coupling.", "The remaining notes are on the crystal's structure and ground state.", "A non-collinear magnetic order, of which none was calculated, may be lower.", "r²SCAN can choose the wrong magnetic order in a metal."], "caution": "The crystal's structure or ground state is in some doubt; see the notes after the results.", "values": {"is_altermagnet": false, "largest_spin_moment_within_a_sphere_μB": 7.09}, "structure": {"cell": {"a": 7.487, "c": 3.995}, "sites": [["Gd", "3f", 0.4082, 0, 0], ["Ir", "1a", 0, 0, 0], ["Ir", "2d", "1/3", "2/3", 0.5], ["In", "3g", 0.7461, 0, 0.5]], "relaxed_in": "r²SCAN", "starting_structure": "a calculated one from the Materials Project"}, "ground_state": {"method": "r²SCAN", "program": "dft", "energy_above_hull_meV_per_atom": 0, "magnetic_order": "antiferromagnetic", "kind_of_order_is_decided_in_this_method": false}, "notes_on_the_results": {"notes": ["In the calculated order, spins are opposed in 2/3 of the Gd–Gd pairs at 3.93 Å and in all at 4.00 Å. The real crystal's pattern can be another.", "It isn't an altermagnet, since a translation takes one spin's atoms to the other's, which makes the two spins' bands the same at every k-point. None of the orders that were searched is one.", "The remaining notes are on the crystal's structure and ground state.", "The magnetic order is undecided, since the lowest states are too close to rank with confidence."]}}